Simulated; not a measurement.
{"formula": "RhIn4", "space_group": "P4/mmm", "property": "Bader charges", "method": {"name": "r²SCAN, with Bader's analysis of the density", "program": "our DFT code", "known_error": "In our tests on over 100 crystals, our DFT code's and VASP's mean charges of an element differed by 0.01 e in the median, and by about 0.3 e at most, in perchlorates, where our DFT code's match a calculation with all the electrons."}, "notes": ["A Bader charge is not an oxidation state: in a salt it's usually smaller, and in an alloy it also counts how the atoms share the space.", "Our own script averages the atoms' charges, and gives any maximum of the density on a bond between two like atoms of a non-metal or metalloid to those atoms.", "Electrons between the atoms, as in an electride, count as an atom's unless the density has a maximum there."], "structure": {"cell": {"a": 4.507, "c": 5.967}, "sites": [["Rh", "1a", 0, 0, 0], ["In", "4i", 0, 0.5, 0.2581]], "relaxed_in": "r²SCAN", "starting_structure": "a calculated one from the Alexandria database"}, "values": {"mean_charges_e": {"Rh": -0.99, "In": 0.25}, "mean_basin_volumes_Å3": {"Rh": 21.8, "In": 24.9}}, "ground_state": {"method": "r²SCAN", "program": "our DFT code", "energy_above_hull_meV_per_atom": 64, "magnetic_order": "none"}, "notes_on_the_results": {"notes": ["The remaining notes are on the crystal's structure and ground state.", "The crystal's relaxation began in space group P4/nbm with 10 atoms in the primitive cell, and ended within 0.03 Å of the higher symmetry of space group P4/mmm."]}, "run_times": {"this_property": ["Our DFT code, r²SCAN single point with Bader charges (5 atoms, 720 k-points): 21 s on 4 vCPUs (Intel Xeon)."]}}